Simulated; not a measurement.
{"formula": "EuYb2SbBr3", "space_group": "P4/mmm", "property": "orbital make-up of the electronic states", "method": {"name": "r²SCAN+rVV10, with Löwdin's projections of the states", "program": "our DFT code", "known_error": "In our tests on 61 crystals, our DFT code and VASP agreed within 0.05 eV on a centre and 1 point on a share nine times in ten, but another choice of orbitals often changes a share by 10 to 60% of itself, and typically moves a centre by 0.1 eV, or by 0.3 for an early metal's d and 0.7 for a metal's p."}, "notes": ["Our DFT code projects the states on free atoms' orbitals, made orthogonal by Löwdin's method, and our own script averages over energy, so counts and shares are approximate.", "A shell's centre is the mean energy of the middle 80% of its filled states, over all its element's atoms, and its marks are the means around their 10% and 90% points. Its count includes its share of the bonds, so a formally empty shell has one too.", "Energies are from the Fermi level, and states are counted down to −12 eV, or −17 for Eu 5d, Yb 5d, Sb 5s, Sb 5p and Br 4p. A shell may have gaps between its marks, so its centre is a mean and needn't be a level. Weight in a distant band can pull a mark far out, and the centre too.", "Densities of states are of both spins, and are converged to about 5%, except beside narrow peaks and in dips. Those at the Fermi level are averaged over about 0.1 eV, so beside a steep edge they take in its tail.", "Most metals' empty p shells aren't projected on, so their neighbours' counts and shares take in part of that weight.", "The d shells of Eu and Yb are wide enough to take in part of the neighbours' states, so their weight in the filled states and at the Fermi level can be too high.", "The remaining notes are on the crystal's structure and ground state.", "r²SCAN can make the volume of a compound of divalent Eu 5% too small. r²SCAN binds trivalent Yb too weakly, by about 0.6 eV for each Yb atom beyond its usual error, and divalent YbCl₂ by 0.4, in our tests against measurement."], "caution": "Some of these results are doubtful; see the notes after them.", "structure": {"cell": {"a": 6.049, "c": 6.157}, "sites": [["Eu", "1a", 0, 0, 0], ["Yb", "2e", 0, 0.5, 0.5], ["Sb", "1b", 0, 0, 0.5], ["Br", "1d", 0.5, 0.5, 0.5], ["Br", "2f", 0, 0.5, 0]], "relaxed_in": "r²SCAN+rVV10", "starting_structure": "a calculated one from the Open Quantum Materials Database"}, "values": {"filled_shells": {"Eu 5d": {"electrons_per_atom": 1.3, "centre_eV": -4.31, "lower_mark_eV": null, "upper_mark_eV": -1.3}, "Eu 4f": {"electrons_per_atom": 6.9, "centre_eV": -0.39, "lower_mark_eV": -0.4, "upper_mark_eV": -0.3}, "Yb 5d": {"electrons_per_atom": 1.3, "centre_eV": -4.44, "lower_mark_eV": null, "upper_mark_eV": -1.4}, "Yb 4f": {"electrons_per_atom": 13.9, "centre_eV": -0.24, "lower_mark_eV": -0.3, "upper_mark_eV": -0.2}, "Sb 5s": {"electrons_per_atom": 1.3, "centre_eV": -9.66, "lower_mark_eV": -9.9, "upper_mark_eV": -8.8}, "Sb 5p": {"electrons_per_atom": 3.9, "centre_eV": -2.66, "lower_mark_eV": -3.5, "upper_mark_eV": -2.0}, "Br 4p": {"electrons_per_atom": 5.3, "centre_eV": -5.5, "lower_mark_eV": -6.2, "upper_mark_eV": -4.6}}, "states_at_the_fermi_level_per_eV_per_atom": 0.093, "mean_states_per_eV_per_atom_in_ranges_from_the_fermi_level": {"−1.5 to 0 eV": 3.33, "−0.3 to 0 eV": 12.26, "0 to 0.3 eV": 0.052, "0 to 1.5 eV": 0.23}, "shares_at_the_fermi_level_percent": {"Yb 4f": 86, "Eu 4f": 6, "Yb 5d": 3, "Eu 5d": 2, "Sb 5p": 2, "Br 4p": 1}, "states_at_the_fermi_level_per_eV_per_atom_of_its_element": {"Eu 5d": 0.015, "Eu 4f": 0.037, "Yb 5d": 0.011, "Yb 4f": 0.28, "Sb 5s": 0.0, "Sb 5p": 0.011, "Br 4p": 0.001}}, "ground_state": {"method": "r²SCAN+rVV10", "program": "our DFT code", "energy_above_hull_meV_per_atom": 57, "magnetic_order": "ferromagnetic", "kind_of_order_is_decided_in_this_method": false}, "notes_on_the_results": {"notes": ["Part of Eu 5d lies far down, among the s bands, which pull its lower mark down to −7.8 eV, so that isn't given as a value.", "Part of Yb 5d lies far down, among the s bands, which pull its lower mark down to −8.4 eV, so that isn't given as a value.", "Averaged over about 0.1 eV, the curve that gives the ranges' means has 0.282 at its own Fermi level, so the figures at the Fermi level depend much on how the states are smeared and sampled.", "Within 1.5 eV of the Fermi level the density of states, per eV and atom and averaged over about 0.1 eV, is highest (20.81) at −0.25 eV. It stays above half of that from −0.38 to −0.18 eV. Unaveraged, it is under 0.002, as in a gap or a very light band, from about −1.33 to −0.48 eV.", "These states are calculated without spin–orbit coupling, which would split Br 4p, Eu 4f, Sb 5p and Yb 4f.", "The remaining notes are on the crystal's structure and ground state.", "The magnetic order is undecided, since the lowest states are too close to rank with confidence.", "r²SCAN puts europium's and ytterbium's filled 4f states too high, which often closes a gap, and then makes its magnetic order unreliable. In that functional the crystal's electrons nearly fill whole bands, so the real one may well be a semiconductor.", "Spin–orbit coupling takes the ground state's density of states at the Fermi level from 0.09 to 5.02 per eV per atom. So large a change may come from a sharp peak, and is then unreliable.", "r²SCAN+rVV10 can choose the wrong magnetic order in a metal."]}, "run_times": {"this_property": ["Our DFT code, r²SCAN+rVV10 single point with density of states (7 atoms, 6×6×6 k-mesh, 11×11×11 k-mesh for the density of states, spin-polarised): 42 s on 16 vCPUs (Intel Xeon)."]}}